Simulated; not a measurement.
{"formula": "BaCa3Br8", "space_group": "R-3m", "property": "effective masses", "method": {"name": "r²SCAN+rVV10 without spin–orbit coupling or phonons, as the bare bands' conductivity masses, averaged over each edge's carriers at 300 K", "program": "The DFT code and BoltzTraP2 26.3.1", "known_error": "In our tests against HSE06 with spin–orbit coupling, r²SCAN's mean masses were 8% off for the electrons of 12 semiconductors and 13% off for the holes of nine, which were mostly too light."}, "notes": ["A carrier's mass is the harmonic mean over directions.", "The distance to the next band is the least at one k-point, among the states within 0.1 eV of the edge.", "The remaining notes are on the crystal's structure and ground state.", "The gap of a halide in r²SCAN+rVV10 is typically 25 to 35% too narrow, by our tests."], "structure": {"cell": {"a": 8.888, "c": 18.069}, "sites": [["Ba", "3a", 0, 0, 0], ["Ca", "9e", 0.5, 0, 0], ["Br", "6c", 0, 0, 0.248], ["Br", "18h", 0.1526, 0.8474, 0.5829]], "relaxed_in": "r²SCAN+rVV10", "starting_structure": "a calculated one from the Alexandria database"}, "values": {"electron_mass_mₑ": 0.84, "electron_masses_by_direction_mₑ": {"in the ab plane": 0.74, "along c": 1.1}, "electron_density_of_states_mass_mₑ": 1.3, "effective_density_of_conduction_states_at_300_K_per_cm3": 3.9e+19, "conduction_bottom_at": "Γ", "distance_to_the_next_conduction_band_eV": 0.0, "hole_mass_mₑ": 1.2, "hole_masses_by_direction_mₑ": {"in the ab plane": 2.0, "along c": 0.69}, "hole_density_of_states_mass_mₑ": 1.3, "effective_density_of_valence_states_at_300_K_per_cm3": 3.8e+19, "valence_top_at": "Γ", "distance_to_the_next_valence_band_eV": 0.31}, "ground_state": {"method": "r²SCAN+rVV10", "program": "dft", "energy_above_hull_meV_per_atom": 55, "magnetic_order": "none"}, "notes_on_the_results": {"notes": ["Two bands meet at the conduction bottom, to within 5 meV."]}, "run_times": {"this_property": ["r²SCAN+rVV10 single point with band energies (12 atoms, 3×3×3 k-mesh, bands at 26 k-points): 19 s on 4 vCPUs (Intel Xeon).", "r²SCAN+rVV10 single point with band energies, 4 runs (12 atoms, 3×3×3 k-mesh): from 15 s (bands at 87 k-points) to 26 s (bands at 129 k-points) on 16 vCPUs, summing to 81 s.", "BoltzTraP2, band interpolation and Boltzmann transport (12 atoms, 8 bands, 218 irreducible k-points): 4 s on 4 vCPUs (AMD EPYC).", "Together these used 23 vCPU-minutes."]}}